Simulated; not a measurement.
{"formula": "Cs3Sc3NpSe8", "space_group": "R-3m", "property": "magnetic ordering temperature, exchange couplings and magnons", "method": {"name": "r²SCAN linear response, with a classical Monte Carlo", "program": "The DFT code and UppASD 6.0.2", "known_error": "Our tests had too few crystals with such spins to give its error."}, "notes": ["These values belong to the calculated collinear order, which may well not be the real one, and another order would have others.", "The spins are turned slightly, with all the electrons free to relax, and the energy is mapped on E = −Σ J e·e over pairs of unit vectors, so a positive J favours parallel spins.", "The response is on a k-mesh of 30 points, with 312 empty bands and a smearing of 0.05 eV.", "The Curie–Weiss temperature is much rougher than an ordering temperature, and can have the wrong sign where couplings compete.", "With the same couplings, quantum spins S would have mean-field and Curie–Weiss temperatures (S + 1)/S times as large as these classical ones.", "The remaining notes are on the crystal's structure and ground state.", "A partly filled 5f shell has several states in r²SCAN, and a calculation can end in one that is up to 0.1 eV per atom above the lowest, with another gap and another ranking of the magnetic orders.", "The ground state's moments on neptunium are the spins alone, without the orbital moments that spin–orbit coupling brings. The real moments on neptunium, and their order, may be quite different, or they may vanish.", "r²SCAN puts the filled 5f levels of neptunium too high and the empty ones too low, so the real gap may be much wider than r²SCAN's.", "With spin–orbit coupling a gap in r²SCAN+rVV10 is usually too narrow, so it needn't be nearer the real one than the gap without.", "r²SCAN+rVV10 can choose the wrong magnetic order, or give one to a crystal that really has none."], "caution": "Some of these results are doubtful; see the notes after them.", "values": {"neel_temperature_K": null}, "structure": {"cell": {"a": 7.997, "c": 25.132}, "sites": [["Cs", "9d", 0.5, 0, 0.5], ["Sc", "9e", 0.5, 0, 0], ["Np", "3a", 0, 0, 0], ["Se", "6c", 0, 0, 0.2747], ["Se", "18h", 0.1613, 0.8387, 0.6063]], "relaxed_in": "r²SCAN+rVV10", "starting_structure": "a calculated one from the Alexandria database"}, "ground_state": {"method": "r²SCAN+rVV10", "program": "dft", "energy_above_hull_meV_per_atom": 2, "magnetic_order": "antiferromagnetic", "kind_of_order_is_decided_in_this_method": false}, "notes_on_the_results": {"notes": ["Because of the f moments of Np, none of the figures below is given as a value.", "In this calculation it is an insulator. Its spins are Np 3.01 μB, with what they induce around them. Spin–orbit coupling is left out, and the functional describes the f moments of Np badly, so what follows may be far from the truth.", "The chief couplings in meV, each with the first atom's number of such neighbours and how their spins lie: Np–Np −0.71 (6 at 8.00 Å, 67% opposed).", "All of one atom's couplings add up to: Np +1.38 meV. In such a sum each counts as positive where it favours this order. The model fades them out between 7 and 14 Å, and each sum is of the faded ones, though the chief couplings are given whole. Pairs that the crystal's symmetry relates have different couplings in this order, which no Heisenberg model on a rigid lattice would give. The couplings are therefore averaged, and then add up to: Np +1.34 meV. In the model, parallel spins lie 2.7 meV per spin above this order, with the structure held.", "Cooled in UppASD, the model ends in a spiral or canted state, 0.34 meV per spin below this order. That gain is 33.8% of the cooled state's energy. In that state the Np–Np pairs at 8.00 Å that are parallel in this order have a mean cosine of −0.50, and the Np–Np pairs at 8.00 Å that are opposed in this order have a mean cosine of −0.50. That is for the averaged couplings. With those that were calculated, a small turn lowers this order's energy markedly, so a canted state or another order may lie lower.", "In a classical Monte Carlo (UppASD) the cooled state orders at 2.4 K, against 7.8 K in mean field. That state isn't the collinear order that was calculated. Couplings from small turns may not hold so far from the calculated order, so they suggest only that turning some spins would lower it. In one direction its order has next to no stiffness, since its layers or chains are hardly coupled or since couplings cancel, and a lone layer or chain of such spins never quite orders. So the Monte Carlo's figure is only an estimate: the temperature at which the order spreads across the finite sample that was simulated, or across one of its layers. Whether and where the real crystal orders would depend on its anisotropy and on quantum fluctuations, which are left out. The Curie–Weiss temperature is −16 K for these classical spins.", "In our tests this response put near neighbours' couplings up to about 4 meV too far in favour of the order that it started from. With couplings as weak as these, that can decide whether the order is stable, and raise its temperature and its magnons' energies and speeds.", "The remaining notes are on the crystal's structure and ground state.", "The magnetic order is undecided, since the states that were compared may fill their orbitals differently.", "The ground state's band edges weren't searched for again with spin–orbit coupling, so its gap with that may be too wide."]}, "run_times": {"this_property": ["r²SCAN single point (30 atoms, 24 k-points, spin-polarised, light settings): 47 s on 16 vCPUs (AMD EPYC).", "r²SCAN single point with exchange couplings (30 atoms, 30 k-points, spin-polarised): 9.4 min on 32 vCPUs (Intel Xeon).", "UppASD, classical Heisenberg Monte Carlo temperature scan with the model's ground state (2 spins and 24 couplings per cell, supercells of some thousands of spins): 70 s on 16 vCPUs (AMD EPYC).", "Together these used 5.5 vCPU-hours."]}}